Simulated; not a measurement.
{"formula": "HfZrPd2", "space_group": "P4/mmm", "property": "relaxed structure and formation energy", "method": {"name": "r²SCAN", "program": "dft", "known_error": "On alloys and other crystals with few anions or none in our tests, it missed measured formation enthalpies by 0.05 eV per atom and volumes by 1.5% on average. Its competing phases and elements may have used any of our builds. Put on one zero, their energies agreed within 0.13 meV per atom in nine of ten, but about one magnetic run in fifty ended in another state."}, "notes": ["A learned potential took the relaxation's first steps, and DFT finished it. No distortion of lower symmetry was looked for, except any that an order of spins or orbitals brings, so the crystal may be unstable against one.", "The values with spin–orbit coupling rest on a further run, with no atom moved. All the others leave it out.", "The hull is built from a list of measured and predicted phases of these elements, in the same method. Most of those were relaxed by a learned potential and then loosely by DFT, which in a few left the potential's cell as it was.", "In our tests the cohesive energies of 22 transition metals missed by 0.4 eV per atom on average, and a compound carries its elements' errors in proportion.", "The states at the Fermi level are averaged over about 0.1 eV.", "The formation energy is relative to hcp Hf, ω-Zr (lower in r²SCAN than its usual form) and fcc Pd (ferromagnetic in r²SCAN, unlike the real metal; the moments lower that metal by about 10 meV per Pd atom)."], "values": {"formation_energy_eV_per_atom": -0.585, "energy_above_hull_meV_per_atom": 97, "cohesive_energy_eV_per_atom": 5.65, "band_gap_eV": 0.0, "states_at_fermi_level_per_eV_per_atom": 0.95, "unenhanced_sommerfeld_coefficient_mJ_per_K2_per_mol_of_atoms": 2.24, "density_g_per_cm3": 10.91, "volume_Å3_per_atom": 18.36, "magnetic_order": "none", "formation_energy_with_spin_orbit_eV_per_atom": -0.586, "band_gap_with_spin_orbit_eV": 0.0, "states_at_fermi_level_with_spin_orbit_per_eV_per_atom": 0.94, "dimensions_of_bonding": 3, "is_polar": false, "nearest_neighbours_Å": {"Hf–Pd": 2.88, "Zr–Pd": 2.88}, "neighbours": {"Hf": "8 Pd at 2.88 Å, 2 Hf at 3.30 Å and 4 Zr at 3.33 Å", "Zr": "8 Pd at 2.88 Å, 2 Zr at 3.30 Å and 4 Hf at 3.33 Å", "Pd": "4 Hf at 2.88 Å, 4 Zr at 2.88 Å and 6 Pd (2 at 3.30 and 4 at 3.33 Å)"}, "lowest_mixture_of_other_formulas": [{"formula": "HfPd", "space_group": "Cmcm", "share_of_atoms": 0.5, "formation_energy_eV_per_atom": -0.684, "structure_is_from": "the Materials Project"}, {"formula": "ZrPd", "space_group": "Cmcm", "share_of_atoms": 0.5, "formation_energy_eV_per_atom": -0.68, "structure_is_from": "the Materials Project"}], "energy_above_that_mixture_meV_per_atom": 97}, "structure": {"cell": {"a": 4.716, "c": 3.302}, "sites": [["Hf", "1a", 0, 0, 0], ["Zr", "1c", 0.5, 0.5, 0], ["Pd", "2e", 0, 0.5, 0.5]], "relaxed_in": "r²SCAN", "before_relaxation": {"source": "a calculated one from the Alexandria database", "space_group": "P4/mmm", "cell": {"a": 4.64, "c": 3.458}, "sites": [["Hf", "1a", 0, 0, 0], ["Zr", "1c", 0.5, 0.5, 0], ["Pd", "2e", 0, 0.5, 0.5]]}}, "notes_on_the_results": {"notes": ["Another structure of this formula, one from OQMD in space group Amm2, lies 96 meV per atom below the crystal. That structure has a formation energy of −0.681 eV per atom and 18.8 Å³ per atom, and is listed with 4 atoms in its primitive cell. On its own mesh of k-points, that structure's gap is zero in r²SCAN.", "No lower state came from starting with parallel or opposed spins."]}, "run_times": {"relaxation_and_ground_state": ["The learned potential PET-MAD, first guess at the structure, which DFT may not use (4 atoms): 8 s on 4 vCPUs (AMD EPYC).", "r²SCAN single point, 15 runs: from 5 s (4 atoms, 432 k-points, light settings) to 40 s (8 atoms, 216 k-points, spin-polarised, light settings) on 4 vCPUs (Intel Xeon), summing to 3.8 min.", "r²SCAN relaxation (4 atoms, 504 k-points, 6 steps): 14 s on 4 vCPUs (Intel Xeon).", "r²SCAN relaxation (4 atoms, 2,800 k-points, 9 steps): 11 s on 16 vCPUs (AMD EPYC).", "r²SCAN single point with band energies (4 atoms, 588 k-points, bands at 284 k-points): 13 s on 4 vCPUs (Intel Xeon).", "r²SCAN single point with density of states (4 atoms, 1,728 k-points): 16 s on 4 vCPUs (Intel Xeon).", "r²SCAN+SOC single point with density of states (4 atoms, 1,728 k-points): 7 s on 16 vCPUs (AMD EPYC).", "Together these used 23 vCPU-minutes."]}}